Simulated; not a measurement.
{"formula": "CuTe2Cl", "space_group": "P2_1/c", "property": "orbital make-up of the electronic states", "method": {"name": "r²SCAN+rVV10, with Löwdin's projections of the states", "program": "our DFT code", "known_error": "In our tests on 61 crystals, our DFT code and VASP agreed within 0.05 eV on a centre and 1 point on a share nine times in ten, but another choice of orbitals often changes a share by 10 to 60% of itself, and typically moves a centre by 0.1 eV, or by 0.3 for an early metal's d and 0.7 for a metal's p."}, "notes": ["Our DFT code projects the states on free atoms' orbitals, made orthogonal by Löwdin's method, and our own script averages over energy, so counts and shares are approximate.", "A shell's centre is the mean energy of the middle 80% of its filled states, over all its element's atoms, and its marks are the means around their 10% and 90% points. Its count includes its share of the bonds, so a formally empty shell has one too.", "Energies are from the valence-band top, and states are counted down to −12 eV, or −17 for Te 5s, Te 5p and Cl 3p. A shell may have gaps between its marks, so its centre is a mean and needn't be a level. Weight in a distant band can pull a mark far out, and the centre too.", "The shares of the highest filled and the lowest empty state are means over any states that are degenerate with them. Those within 0.3 eV can differ, since a flatter band nearby can outweigh that state.", "The rest of the states lies in shells that aren't named, such as most elements' outer s, or in no orbital, as between the atoms. Most metals' empty p shells aren't projected on, so their neighbours' counts and shares take in part of that weight.", "These states are calculated without spin–orbit coupling, which would split Te 5p.", "The remaining notes are on the crystal's structure and ground state.", "r²SCAN+rVV10 puts Cu's and Ag's filled d levels too high, so such a compound's gap is typically 0.6 to 1.1 eV too narrow, and can close."], "caution": "The crystal's structure or ground state is in some doubt; see the notes after the results.", "structure": {"cell": {"a": 8.167, "b": 4.976, "c": 12.093, "beta": 117.49}, "sites": [["Cu", "4e", 0.1721, 0.1451, 0.2484], ["Te", "4e", 0.2653, 0.0094, 0.6351], ["Te", "4e", 0.4181, 0.7061, 0.8591], ["Cl", "4e", 0.0887, 0.1038, 0.877]], "relaxed_in": "r²SCAN+rVV10", "starting_structure": "a measured one from the Crystallography Open Database"}, "values": {"filled_shells": {"Cu 3d": {"electrons_per_atom": 9.8, "centre_eV": -1.54, "lower_mark_eV": -3.3, "upper_mark_eV": -0.5}, "Te 5s": {"electrons_per_atom": 1.9, "centre_eV": -11.44, "lower_mark_eV": -13.5, "upper_mark_eV": -6.8}, "Te 5p": {"electrons_per_atom": 4.0, "centre_eV": -3.17, "lower_mark_eV": -6.4, "upper_mark_eV": -0.6}, "Cl 3p": {"electrons_per_atom": 5.6, "centre_eV": -3.58, "lower_mark_eV": -5.0, "upper_mark_eV": -0.9}}, "shares_within_0.3_eV_of_the_valence_band_top_percent": {"Te 5p": 44, "Cu 3d": 42, "Cl 3p": 11, "the rest": 2}, "shares_within_0.3_eV_of_the_conduction_band_bottom_percent": {"Te 5p": 82, "Te 5s": 5, "Cu 3d": 5, "Cl 3p": 3, "the rest": 5}, "shares_of_the_highest_filled_state_percent": {"Te 5p": 63, "Cu 3d": 29, "Cl 3p": 6, "the rest": 2}, "shares_of_the_lowest_empty_state_percent": {"Te 5p": 84, "Te 5s": 5, "Cl 3p": 5, "Cu 3d": 2, "the rest": 4}}, "ground_state": {"method": "r²SCAN+rVV10", "program": "our DFT code", "energy_above_hull_meV_per_atom": 0, "magnetic_order": "none"}, "notes_on_the_results": {"notes": ["The remaining notes are on the crystal's structure and ground state.", "Learned potentials relaxed some other structures of this formula and put them higher, and DFT didn't calculate them, so one may still be lower."]}, "run_times": {"this_property": ["Our DFT code, r²SCAN+rVV10 single point with density of states (16 atoms, 72 k-points, 462-point k-mesh for the density of states): 61 s on 16 vCPUs (AMD EPYC)."]}}